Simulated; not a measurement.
{"formula": "CdSe", "space_group": "P6_3mc", "property": "phonon spectrum", "method": {"name": "harmonic phonons by finite displacements in r²SCAN+rVV10", "program": "The DFT code for the forces and phonopy 4.13 for the interpolation, with our own scripts for the force constants and sums", "known_error": "In our tests of r²SCAN on insulators without moments, the highest optical frequency at Γ, without any longitudinal shift, was typically 1.3% from the measured one (91 crystals) and the entropy at 298 K 1.2% (62), with nine in ten within about 6 and 4%, but one soft polar mode was 30% too low."}, "notes": ["The force constants are from frozen waves at 8 distinct wavevectors, on a superlattice that is at least 14 Å across.", "The LO–TO splitting is from Born charges and ε∞ found by perturbation theory with r²SCAN.", "The optical frequencies at Γ are without the shift of the longitudinal modes.", "The sums over the modes are given whether or not the crystal survives to each temperature, and leave out anharmonicity and thermal expansion.", "An instability between the calculated wavevectors could be missed, as could a weak one to a uniform strain.", "The Debye temperature is that of a Debye spectrum with the same mean frequency, and can lie far from the usual one, which rests on the sound waves.", "The dispersion's lines are in the reciprocal axes of the conventional cell, and run from Γ up to the wave that doubles the primitive cell. A point with * is interpolated, which is least sure for the lowest branches, and can make a real mode imaginary. At ζ = 0 the longitudinal modes have their shift for that direction."], "caution": "The crystal's structure or ground state is in some doubt; see the notes after the results.", "structure": {"cell": {"a": 4.317, "c": 7.041}, "sites": [["Cd", "2b", "1/3", "2/3", 0], ["Se", "2b", "1/3", "2/3", 0.3759]], "relaxed_in": "r²SCAN+rVV10", "starting_structure": "a measured one from the Crystallography Open Database"}, "values": {"has_imaginary_modes": false, "highest_frequency_cm-1": 207, "optical_frequencies_at_gamma_cm-1": [32, 32, 122, 165, 170, 170, 173, 173, 188], "highest_longitudinal_frequency_at_gamma_cm-1": 207, "frequencies_at_zone_boundary_cm-1": {"A": [27, 27, 27, 27, 84, 84, 171, 171, 171, 171, 199, 199], "M": [31, 39, 50, 55, 113, 133, 171, 176, 176, 184, 187, 195], "L": [37, 37, 39, 39, 130, 130, 180, 180, 180, 180, 185, 185]}, "dispersion_cm-1": {"(ζ, 0, 0)": {"ζ = 0": [0, 0, 0, 32, 32, 123, 165, 170, 173, 173, 188, 207], "ζ = 1/8*": [15, 16, 34, 40, 47, 120, 166, 170, 175, 175, 189, 205], "ζ = 1/4": [26, 31, 39, 58, 75, 122, 170, 173, 175, 179, 192, 201], "ζ = 3/8*": [30, 41, 43, 57, 101, 130, 171, 174, 175, 182, 191, 196], "ζ = 1/2": [31, 39, 50, 55, 113, 133, 171, 176, 176, 184, 187, 195]}, "(ζ, ζ, 0)": {"ζ = 0": [0, 0, 0, 32, 32, 123, 165, 170, 173, 173, 188, 207], "ζ = 1/6*": [35, 37, 47, 57, 81, 123, 171, 171, 178, 181, 193, 197], "ζ = 1/4": [47, 48, 54, 57, 105, 128, 166, 175, 183, 184, 191, 195], "ζ = 1/3*": [52, 54, 54, 56, 121, 121, 170, 170, 186, 186, 187, 197], "ζ = 1/2": [31, 39, 50, 55, 113, 133, 171, 176, 176, 184, 187, 195]}, "(0, 0, ζ)": {"ζ = 0": [0, 0, 0, 32, 32, 123, 170, 170, 173, 173, 188, 206], "ζ = 1/8*": [8, 8, 23, 31, 31, 120, 170, 170, 173, 173, 189, 205], "ζ = 1/4*": [16, 16, 31, 31, 45, 112, 170, 170, 173, 173, 192, 204], "ζ = 3/8*": [22, 22, 30, 30, 66, 100, 170, 170, 172, 172, 195, 202], "ζ = 1/2": [27, 27, 27, 27, 84, 84, 171, 171, 171, 171, 199, 199]}}, "density_of_states": {"bin_width_cm-1": 20, "percent_of_modes": [1, 13, 20, 1, 2, 6, 7, 0, 25, 24, 1]}, "mean_frequency_cm-1": 124, "mean_frequency_by_element_cm-1": {"Cd": 99, "Se": 148}, "debye_temperature_of_the_mean_frequency_K": 237, "widest_gap_cm-1": 32, "branch_groups": [{"branches": 6, "range_cm-1": [0, 133], "kinetic_energy_percent": {"Cd": 73, "Se": 27}}, {"branches": 6, "range_cm-1": [165, 207], "kinetic_energy_percent": {"Se": 73, "Cd": 27}}], "zero_point_energy_meV_per_atom": 23.0, "vibrational_free_energy_meV_per_atom": {"50 K": 21, "100 K": 14, "200 K": -14, "298 K": -54, "600 K": -218, "1000 K": -497}, "vibrational_entropy_J_per_K_mol_atoms": {"50 K": 8.7, "100 K": 19.1, "200 K": 33.8, "298 K": 43.2, "600 K": 60.3, "1000 K": 72.9}, "isochoric_heat_capacity_J_per_K_mol_atoms": {"50 K": 11.1, "100 K": 18.7, "200 K": 23.0, "298 K": 24.0, "600 K": 24.7, "1000 K": 24.9}, "isochoric_specific_heat_at_298_K_J_per_g_K": 0.251, "mean_on_site_force_constant_N_per_m": {"Cd": 89, "Se": 118}, "rms_displacement_along_one_axis_at_298_K_Å": {"Cd": 0.15, "Se": 0.131}, "rms_displacement_along_one_axis_at_0_K_Å": {"Cd": 0.048, "Se": 0.046}, "rms_displacement_by_axis_at_298_K_Å": {"Cd": {"c": 0.151, "perpendicular to c": 0.149}, "Se": {"c": 0.131, "perpendicular to c": 0.132}}}, "measured": ["The measured heat capacity is 24.7 J/(K·mol of atoms), at 298 K (quoted by Naydenov and Pritula, arXiv:2312.01095, 2023).", "A measured heat capacity is at constant pressure, and so tends to lie above one at constant volume. It also includes any share of the spins and of the conduction electrons.", "Measured: Debye temperature 181 K.", "Measured: Debye temperature 182 K.", "Measured: heat capacity 48.8 J/(mol K) (300 K).", "Measured: heat capacity 11.855 cal/(mol K) (298 K).", "Measured: standard entropy 86.5 J/(mol K) (wurtzite (α), 298.15 K).", "Measured: standard entropy 83.3 J/(mol K), or 41.6 J/(K·mol of atoms) (hexagonal, 298 K).", "Measured: standard entropy 85 J/(mol K) (α, 298.15 K, second law evaluation, transpiration vapour pressure).", "Measured: zone-centre LO phonon 207.1 cm⁻¹ (wurtzite, single crystal, 300 K, 785 nm excitation, Raman scattering).", "Measured: zone-centre LO phonon 211 cm⁻¹.", "Measured: zone-centre LO phonon 210 cm⁻¹ (bulk, Raman)."], "ground_state": {"method": "r²SCAN+rVV10", "program": "dft", "energy_above_hull_meV_per_atom": 0, "magnetic_order": "none"}, "notes_on_the_results": {"notes": ["The zone's boundary is listed only where a wave doubles the cell. The softest mode there has 62% of its kinetic energy on Cd and 38% on Se, and moves the atoms mostly perpendicular to c.", "The remaining notes are on the crystal's structure and ground state.", "At its size, the gap in r²SCAN+rVV10 is typically 20 to 40% too narrow, by our tests, and can be under half the real one."]}, "run_times": {"this_property": ["r²SCAN+rVV10 single point, 5 runs (4 atoms, 384 k-points): 41 s to 2.8 min each on 4 vCPUs (Intel Xeon), summing to 10 min.", "r²SCAN+rVV10 single point, 24 runs: from 38 s (8 atoms, 192 k-points) to 4.6 min (16 atoms, 96 k-points) on 16 vCPUs (Intel Xeon), summing to 34 min.", "r²SCAN DFPT permittivity and Born charges with their ground state (4 atoms, 245 k-points, 1,568-point k-mesh for the field's response in a reduced basis): 3.5 min on 4 vCPUs (Intel Xeon).", "phonopy, phonon spectrum and thermal properties from given force constants (4 atoms): 2 s on 4 vCPUs (AMD EPYC).", "phonopy, phonon density of states from given force constants (4 atoms): 2 s on 4 vCPUs (AMD EPYC).", "phonopy, phonon dispersion from given force constants (4 atoms): 2 s on 4 vCPUs (AMD EPYC).", "Together these used 10 vCPU-hours."]}}